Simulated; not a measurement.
{"series": "Knocking Br, kicked with any ligands of its own, off Si(111), with one H on each top Si atom, along the normal, after a modification (H replaced by Br)", "what_changes": "the coverage, and with it the site", "about": "These values are gathered from the members' own records, and the series may have further members that aren't given here. A pair of members is compared in the methods that have both. The methods disagree on it if two put it in opposite orders, each by more than any stated margin, and it's otherwise too close to tell if one is within that margin. Signs are counted likewise. A percentage is null where the mean size is within the margin. Agreement between methods doesn't show that they're right.", "quantities": [{"quantity": "the least kick that takes it off, in eV", "methods_and_checks": ["Molecular dynamics in r²SCAN in VASP, on few k-points, with each threshold found to within 3%. Where surfaces are compared, each has one site, chosen for its few bonds to the host, and beside a foreign atom if any is. It needn't be the easiest site. A group's atoms all get the same velocity, and the threshold for a recoil of just one of them could be quite different. A sample was searched again in other functionals. Three thresholds in r²SCAN were checked against electron-beam damage. A threshold's largest part is the energy to free an atom, which was checked by 24 elements' cohesive energies, without zero-point or spin–orbit terms. In r²SCAN those are a mean of 0.36 eV (6%) off, and the differences between elements 0.51 eV (25%), of which 94% have the right sign. The three thresholds meet the marks that were set beforehand, but those differences miss theirs, of 20%, so a comparison between elemental solids is rough."], "members": [{"member": "1 in the cell, or 0.9 per nm²: Br from atom 70, with 1 bond to Si", "r²SCAN": 4.63}, {"member": "3 in the cell, or 2.6 per nm²: Br from atom 66, with 1 bond to Si", "r²SCAN": 4.68}, {"member": "6 in the cell, or 5.2 per nm²: Br from atom 66, with 1 bond to Si", "r²SCAN": 4.65}, {"member": "9 in the cell, or 7.8 per nm²: Br from atom 63, with 1 bond to Si", "r²SCAN": 4.58}]}, {"quantity": "the frozen removal energy, in eV", "methods_and_checks": ["In VASP, on few k-points. The energy to take the kicked atoms far away with every atom frozen, theirs and the slab's, as single points on the r²SCAN structure. The slab and the free atoms are each neutral, and each the lowest that a few starting spins led to. The other methods start from r²SCAN's electronic states, and only rVV10 has long-range dispersion. Nothing relaxes, so it's more than a desorption energy. It can't be measured."], "members": [{"member": "1 in the cell, or 0.9 per nm²: Br from atom 70, with 1 bond to Si", "r²SCAN": 3.69, "r²SCAN+rVV10": 3.82, "PBEsol": 3.89, "RPBE": 3.34, "HSE06": 3.63}, {"member": "3 in the cell, or 2.6 per nm²: Br from atom 66, with 1 bond to Si", "r²SCAN": 3.68, "r²SCAN+rVV10": 3.81, "PBEsol": 3.88, "RPBE": 3.33, "HSE06": 3.62}, {"member": "6 in the cell, or 5.2 per nm²: Br from atom 66, with 1 bond to Si", "r²SCAN": 3.55, "r²SCAN+rVV10": 3.71, "PBEsol": 3.76, "RPBE": 3.11, "HSE06": 3.46}, {"member": "9 in the cell, or 7.8 per nm²: Br from atom 63, with 1 bond to Si", "r²SCAN": 3.43, "r²SCAN+rVV10": 3.62, "PBEsol": 3.65, "RPBE": 2.92, "HSE06": 3.33}], "agreement": {"margin": 0.1, "all methods": {"on_each_member's_sign": {"agree": 4, "disagree": 0}, "on_each_pair's_order": {"agree": 3, "disagree": 0, "too_close_to_tell": 3}}, "r²SCAN+rVV10 against r²SCAN": {"on_each_member's_sign": {"agree": 4, "disagree": 0}, "on_each_pair's_order": {"agree": 3, "disagree": 0, "too_close_to_tell": 3}, "mean_difference": 0.152, "mean_absolute_difference_as_percent_of_the_mean_size": 4.3, "mean_absolute_difference_in_changes_between_members_as_percent_of_their_mean_size": 23.1}, "PBEsol against r²SCAN": {"on_each_member's_sign": {"agree": 4, "disagree": 0}, "on_each_pair's_order": {"agree": 5, "disagree": 0, "too_close_to_tell": 1}, "mean_difference": 0.207, "mean_absolute_difference_as_percent_of_the_mean_size": 5.8, "mean_absolute_difference_in_changes_between_members_as_percent_of_their_mean_size": 7.7}, "RPBE against r²SCAN": {"on_each_member's_sign": {"agree": 4, "disagree": 0}, "on_each_pair's_order": {"agree": 5, "disagree": 0, "too_close_to_tell": 1}, "mean_difference": -0.413, "mean_absolute_difference_as_percent_of_the_mean_size": 11.5, "mean_absolute_difference_in_changes_between_members_as_percent_of_their_mean_size": 62.6}, "HSE06 against r²SCAN": {"on_each_member's_sign": {"agree": 4, "disagree": 0}, "on_each_pair's_order": {"agree": 5, "disagree": 0, "too_close_to_tell": 1}, "mean_difference": -0.0775, "mean_absolute_difference_as_percent_of_the_mean_size": 2.2, "mean_absolute_difference_in_changes_between_members_as_percent_of_their_mean_size": 16.5}}}]}